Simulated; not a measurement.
{"material": "Fm-3m CoSi₂(111) on Fm-3m Ca(111)", "family": "joints between two conductors", "design": {"substrate": "Ca", "film": "CoSi2", "fit": 1}, "method": "One abrupt interface between two stoichiometric slabs in vacuum, at 0 K, with the film strained to the substrate. Indices are on the axes of each space group's standard setting. Each crystal was relaxed beforehand in r²SCAN+rVV10 in VASP. The learned potential PET-MAD ranked its faces and endings, and with D3 chose the arrangement, and but for magnetic metals and some other magnets set the film's thinning and inner displacements and each slab's far face, which DFT holds as they are. r²SCAN+rVV10 in our DFT code (PAW, 480 eV, dipole correction) relaxed up to 6 Å on each side of the interface, and the same atoms of each slab alone, for up to three pairs of endings. The values are those of the pair with the highest work of separation less the cost of its two cuts, which is the potential's less what the bare slabs gain in DFT.", "check_against_measurements": {"summary": "The works were compared with published values for 30 pairs. The 6 pairs of solid elements, whose values rest on estimated surface energies, were 0.27 J/m² off (root mean square), but the 24 of a metal on a carbide, nitride or boride, mostly measured as liquid drops and then raised by 28% (the median by which the solid metals' calculated surface energies exceed their liquids' measured surface tensions), were 1.3 J/m² too high on average, and their differences hardly beat predicting none (1.15 against 1.26 J/m²). The work functions of 41 faces, nearly all of elements, were 0.31 eV off, and 0.11 eV too low on average. Works between other compounds, and the distance, are unchecked. About a fifth of the library was added after this comparison: most of its magnets, ordered alloys and semimetals, every crystal of over 24 atoms, and those with Pr, Nd or a noble gas.", "properties": {"work of separation": {"bar": "missed, with an error in a change of 1.18 J/m², against a bar of 0.45 and 1.44 for predicting no change", "least_change_taken_as_resolved": "1.45 J/m²"}, "contact potential": {"bar": "missed, with an error in a change of 0.41 eV, against a bar of 0.30 and 0.82 for predicting no change", "least_change_taken_as_resolved": "0.45 eV"}}}, "warnings": ["Nothing tests how far the two crystals would react in time, or whether this interface could be grown. Other faces, endings or oxygen contents can give very different values."], "caution": "Some of these results are doubtful; see the notes after them.", "substrate": {"formula": "Ca", "space_group": "Fm-3m", "lattice_lengths_A": [5.555, 5.555, 5.555], "face": "(111)", "cells_in_the_ending": 1, "outer_planes_before_relaxing": "Ca, Ca at 3.2 Å", "bare_work_function_eV": 3.13}, "film": {"formula": "CoSi2", "space_group": "Fm-3m", "lattice_lengths_A": [5.308, 5.308, 5.308], "face": "(111)", "cells_in_the_ending": 1, "outer_planes_before_relaxing": "Si, Co at 0.8 Å, Si at 1.5 Å", "on_the_relaxed_bare_face": "each element's outermost atom lies at a depth of 0.0 Å for Si and 0.6 Å for Co", "note": "The lattice lengths are the unstrained crystal's, and the bare levels the strained film's.", "bare_work_function_eV": 5.21}, "fit": "13 cells of CoSi₂(111) on 12 of Ca(111), with [13-4] along [1-21], in 160.3 Å² and 204 atoms; the film is strained by +0.5% and +0.5% in the plane and −0.3% along its normal", "values": {"work_of_separation_J_per_m2": 2.87, "shortest_distance_across_A": 2.89, "contact_potential_eV": 2.08}, "standard_errors": {}, "definitions": {"work_of_separation_J_per_m2": "The energy to part the interface into two relaxed slabs, with the film still strained.", "shortest_distance_across_A": "The shortest distance between an atom of the substrate and one of the film.", "contact_potential_eV": "The film's work function less the substrate's, on the bare faces that join."}, "search": ["the learned potential PET-MAD, with D3's dispersion, relaxed 32 placings, and has a work of separation of 2.69 J/m² for this one", "CoSi₂ ends, before relaxing and in one cell of its face, in Si, Co at 0.8 Å, Si at 1.5 Å"], "other_endings": [], "bonding": "shortest distance across 2.89 Å (Si–Ca, the film's atom first); contacts within 1.17 times their covalent radii and 0.7 Å of both atoms' shortest: Si–Ca 29.9 per nm² at 2.89–3.36 Å, Co–Ca 24.3 per nm² at 3.26–3.51 Å", "structure": {"cell_A": [[0.0, 13.607, 0.0], [-11.784, -6.803, 0.0], [0.0, 0.0, 35.84]], "symbols": "Ca Ca Ca Ca Ca Ca Ca Ca Ca Ca Ca Ca Ca Ca Ca Ca Ca Ca Ca Ca Ca Ca Ca Ca Ca Ca Ca Ca Ca Ca Ca Ca Ca Ca Ca Ca Ca Ca Ca Ca Ca Ca Ca Ca Ca Ca Ca Ca Si Co Si Si Co Si Si Co Si Si Co Si Si Co Si Si Co Si Si Co Si Si Co Si Si Co Si Si Co Si Si Co Si Si Co Si Si Co Si Si Co Si Si Co Si Si Co Si Si Co Si Si Co Si Si Co Si Si Co Si Si Co Si Si Co Si Si Co Si Si Co Si Si Co Si Si Co Si Si Co Si Si Co Si Si Co Si Si Co Si Si Co Si Si Co Si Si Co Si Si Co Si Si Co Si Si Co Si Si Co Si Si Co Si Si Co Si Si Co Si Si Co Si Si Co Si Si Co Si Si Co Si Si Co Si Si Co Si Si Co Si Si Co Si Si Co Si Si Co Si Si Co Si Si Co Si", "substrate_atoms": 48, "positions_from_the_learned_potential_A": [[-0.0, 6.82, 6.9], [-7.85, -2.27, 10.05], [-9.91, -1.16, 13.2], [-11.38, -3.45, 16.64], [-7.86, 0.01, 6.9], [-3.93, -2.27, 10.05], [-5.94, -1.06, 13.19], [-5.13, -2.03, 16.63], [-9.82, 3.41, 6.9], [-5.89, 1.14, 10.05], [-7.85, 2.26, 13.23], [-8.67, -0.93, 16.64], [-0.0, 0.01, 6.9], [-7.85, 4.54, 10.05], [-9.75, 5.59, 13.2], [-9.67, 2.8, 16.6], [-5.89, 3.41, 6.9], [-1.96, 1.14, 10.05], [-3.92, 2.26, 13.21], [-2.4, 0.7, 16.59], [-7.86, 6.82, 6.9], [-3.93, 4.54, 10.05], [-5.8, 5.68, 13.19], [-6.02, 1.72, 16.59], [-9.82, -3.39, 6.9], [-5.89, 7.94, 10.05], [-7.85, 9.06, 13.93], [-7.02, 5.46, 16.63], [-1.97, 3.41, 6.9], [-9.82, -5.67, 10.05], [-0.03, 2.18, 13.2], [-10.56, 6.54, 16.64], [-3.93, 6.82, 6.9], [-11.78, -2.27, 10.05], [-1.97, 5.67, 13.23], [-3.32, 4.35, 16.59], [-5.89, -3.39, 6.9], [-1.96, 7.94, 10.05], [-3.9, 9.16, 13.2], [-4.3, 7.98, 16.64], [-1.97, 10.22, 6.9], [-9.82, 1.14, 10.05], [-11.78, 2.26, 13.23], [-0.57, 6.97, 16.6], [-3.93, 0.01, 6.9], [-11.78, 4.54, 10.05], [-1.95, 12.47, 13.23], [-1.51, 10.61, 16.6], [-6.03, 1.72, 28.94], [-7.54, 3.29, 28.33], [-8.14, 1.2, 27.56], [-7.54, 3.3, 26.03], [-8.14, 1.2, 25.27], [-6.03, 1.73, 24.51], [-8.14, 1.21, 22.97], [-6.03, 1.73, 22.2], [-7.54, 3.3, 21.46], [-6.03, 1.73, 19.95], [-7.54, 3.3, 19.16], [-8.14, 1.21, 18.58], [-8.75, -0.89, 28.94], [-10.26, 0.67, 28.33], [-10.86, -1.42, 27.56], [-10.26, 0.68, 26.03], [-10.86, -1.41, 25.27], [-8.75, -0.89, 24.51], [-10.86, -1.41, 22.98], [-8.74, -0.88, 22.22], [-10.26, 0.69, 21.47], [-8.74, -0.87, 19.97], [-10.25, 0.7, 19.18], [-10.86, -1.39, 18.6], [-5.12, -1.94, 28.94], [-6.63, -0.37, 28.33], [-7.24, -2.47, 27.56], [-6.63, -0.37, 26.03], [-7.24, -2.46, 25.27], [-5.12, -1.94, 24.51], [-7.23, -2.45, 22.98], [-5.12, -1.93, 22.22], [-6.63, -0.37, 21.46], [-5.12, -1.93, 19.97], [-6.63, -0.38, 19.14], [-7.24, -2.51, 18.62], [-11.47, -3.51, 28.94], [-1.19, 4.86, 28.33], [-1.8, 2.77, 27.56], [-1.19, 4.87, 26.03], [-1.8, 2.77, 25.27], [-11.46, -3.51, 24.51], [-1.8, 2.78, 22.97], [-11.47, -3.5, 22.22], [-1.19, 4.87, 21.46], [-11.47, -3.49, 19.97], [-1.2, 4.88, 19.16], [-1.79, 2.79, 18.56], [-7.84, 9.05, 28.94], [-9.35, -2.99, 28.33], [-9.95, -5.08, 27.56], [-9.35, -2.98, 26.03], [-9.96, -5.08, 25.27], [-7.84, 9.05, 24.51], [-9.96, -5.07, 22.98], [-7.84, 9.06, 22.24], [-9.35, -2.98, 21.49], [-7.84, 9.06, 19.98], [-9.36, -2.96, 19.19], [-9.91, -5.04, 18.62], [-4.22, 8.0, 28.94], [-5.73, 9.57, 28.33], [-6.33, 7.48, 27.56], [-5.72, 9.58, 26.03], [-6.33, 7.48, 25.27], [-4.21, 8.01, 24.51], [-6.33, 7.48, 22.98], [-4.21, 8.0, 22.22], [-5.73, 9.58, 21.49], [-4.21, 8.0, 19.97], [-5.71, 9.58, 19.19], [-6.38, 7.52, 18.62], [-2.4, 0.68, 28.94], [-3.91, 2.24, 28.33], [-4.52, 0.15, 27.56], [-3.91, 2.25, 26.03], [-4.52, 0.16, 25.27], [-2.4, 0.68, 24.51], [-4.51, 0.16, 22.97], [-2.4, 0.69, 22.2], [-3.91, 2.25, 21.45], [-2.4, 0.69, 19.95], [-3.92, 2.26, 19.14], [-4.52, 0.15, 18.56], [-10.56, 6.43, 28.94], [-0.29, 1.2, 28.33], [-0.89, 12.71, 27.56], [-0.28, 1.2, 26.03], [-0.89, 12.72, 25.27], [-10.56, 6.44, 24.51], [-0.9, 12.72, 22.97], [-10.57, 6.44, 22.22], [-0.29, 1.21, 21.46], [-10.57, 6.45, 19.97], [-0.27, 1.22, 19.15], [-0.89, 12.73, 18.58], [-6.93, 5.39, 28.94], [-8.44, 6.95, 28.33], [-9.05, 4.86, 27.56], [-8.44, 6.96, 26.03], [-9.05, 4.87, 25.27], [-6.93, 5.39, 24.51], [-9.05, 4.87, 22.98], [-6.93, 5.39, 22.22], [-8.45, 6.97, 21.49], [-6.94, 5.39, 19.97], [-8.46, 6.96, 19.19], [-9.07, 4.88, 18.6], [-3.31, 4.34, 28.94], [-4.82, 5.91, 28.33], [-5.42, 3.81, 27.56], [-4.82, 5.91, 26.03], [-5.42, 3.82, 25.27], [-3.31, 4.34, 24.51], [-5.42, 3.82, 22.97], [-3.31, 4.35, 22.2], [-4.82, 5.92, 21.46], [-3.32, 4.35, 19.95], [-4.84, 5.93, 19.14], [-5.44, 3.83, 18.56], [-1.5, 10.62, 28.94], [-3.01, -1.42, 28.33], [-3.61, 10.1, 27.56], [-3.0, -1.41, 26.03], [-3.61, 10.1, 25.27], [-1.49, 10.62, 24.51], [-3.61, 10.1, 22.98], [-1.5, 10.63, 22.22], [-3.0, -1.41, 21.46], [-1.5, 10.63, 19.97], [-3.0, -1.41, 19.16], [-3.6, 10.09, 18.6], [-9.65, 2.77, 28.94], [-11.16, 4.34, 28.33], [-11.77, 2.24, 27.56], [-11.16, 4.34, 26.03], [-11.77, 2.25, 25.27], [-9.65, 2.77, 24.51], [-11.77, 2.25, 22.97], [-9.65, 2.78, 22.22], [-11.17, 4.35, 21.47], [-9.66, 2.79, 19.97], [-11.18, 4.35, 19.17], [-11.77, 2.26, 18.59], [-0.59, 6.96, 28.94], [-2.1, 8.52, 28.33], [-2.7, 6.43, 27.56], [-2.1, 8.53, 26.03], [-2.71, 6.44, 25.27], [-0.59, 6.96, 24.51], [-2.7, 6.44, 22.97], [-0.59, 6.96, 22.22], [-2.1, 8.53, 21.47], [-0.59, 6.97, 19.97], [-2.1, 8.53, 19.18], [-2.71, 6.44, 18.58]], "relaxed_positions_A": [[-0.0, 6.82, 6.9], [-7.85, -2.27, 10.05], [-9.91, -1.21, 13.22], [-11.49, -3.43, 16.66], [-7.86, 0.01, 6.9], [-3.93, -2.27, 10.05], [-5.99, -1.08, 13.23], [-5.05, -1.96, 16.65], [-9.82, 3.41, 6.9], [-5.89, 1.14, 10.05], [-7.84, 2.27, 13.24], [-8.7, -0.85, 16.66], [-0.0, 0.01, 6.9], [-7.85, 4.54, 10.05], [-9.7, 5.61, 13.23], [-9.68, 2.79, 16.61], [-5.89, 3.41, 6.9], [-1.96, 1.14, 10.05], [-3.92, 2.26, 13.25], [-2.39, 0.7, 16.61], [-7.86, 6.82, 6.9], [-3.93, 4.54, 10.05], [-5.79, 5.73, 13.23], [-6.02, 1.7, 16.61], [-9.82, -3.39, 6.9], [-5.89, 7.94, 10.05], [-7.85, 9.05, 16.4], [-7.0, 5.34, 16.66], [-1.97, 3.41, 6.9], [-9.82, -5.67, 10.05], [0.01, 2.15, 13.23], [-10.63, 6.45, 16.65], [-3.93, 6.82, 6.9], [-11.78, -2.27, 10.05], [-1.96, 5.66, 13.23], [-3.34, 4.34, 16.61], [-5.89, -3.39, 6.9], [-1.96, 7.94, 10.05], [-3.93, 9.19, 13.23], [-4.2, 7.94, 16.65], [-1.97, 10.22, 6.9], [-9.82, 1.14, 10.05], [-11.77, 2.27, 13.25], [-0.57, 6.97, 16.61], [-3.93, 0.01, 6.9], [-11.78, 4.54, 10.05], [-1.96, 12.46, 13.24], [-1.5, 10.6, 16.61], [-6.03, 1.76, 28.94], [-7.54, 3.32, 28.33], [-8.14, 1.23, 27.57], [-7.53, 3.33, 26.04], [-8.14, 1.24, 25.28], [-6.02, 1.76, 24.52], [-8.15, 1.21, 22.98], [-6.03, 1.73, 22.22], [-7.54, 3.3, 21.47], [-6.04, 1.72, 19.96], [-7.55, 3.3, 19.16], [-8.14, 1.22, 18.6], [-8.75, -0.86, 28.94], [-10.26, 0.71, 28.33], [-10.86, -1.39, 27.57], [-10.25, 0.71, 26.04], [-10.86, -1.38, 25.28], [-8.74, -0.86, 24.52], [-10.86, -1.41, 22.98], [-8.75, -0.89, 22.22], [-10.26, 0.68, 21.47], [-8.74, -0.89, 19.96], [-10.25, 0.69, 19.16], [-10.86, -1.39, 18.6], [-5.12, -1.91, 28.94], [-6.63, -0.34, 28.33], [-7.23, -2.43, 27.57], [-6.63, -0.33, 26.04], [-7.24, -2.43, 25.28], [-5.12, -1.9, 24.52], [-7.24, -2.45, 22.98], [-5.13, -1.93, 22.22], [-6.64, -0.37, 21.46], [-5.13, -1.95, 19.96], [-6.63, -0.37, 19.14], [-7.24, -2.48, 18.56], [-11.47, -3.48, 28.94], [-1.19, 4.89, 28.33], [-1.8, 2.8, 27.57], [-1.19, 4.9, 26.04], [-1.8, 2.81, 25.28], [-11.46, -3.47, 24.52], [-1.8, 2.78, 22.98], [-11.47, -3.5, 22.22], [-1.2, 4.87, 21.47], [-11.46, -3.51, 19.96], [-1.19, 4.86, 19.16], [-1.81, 2.78, 18.6], [-7.84, 9.08, 28.94], [-9.35, -2.96, 28.33], [-9.95, -5.05, 27.57], [-9.35, -2.95, 26.04], [-9.96, -5.04, 25.28], [-7.84, 9.09, 24.52], [-9.96, -5.07, 22.98], [-7.85, 9.06, 22.22], [-9.35, -2.98, 21.46], [-7.84, 9.05, 19.95], [-9.35, -2.98, 19.14], [-9.94, -5.06, 18.56], [-4.21, 8.04, 28.94], [-5.72, 9.6, 28.33], [-6.33, 7.51, 27.57], [-5.72, 9.61, 26.04], [-6.33, 7.52, 25.28], [-4.21, 8.04, 24.52], [-6.33, 7.49, 22.98], [-4.22, 8.01, 22.22], [-5.73, 9.58, 21.46], [-4.22, 7.99, 19.96], [-5.73, 9.56, 19.14], [-6.36, 7.49, 18.56], [-2.4, 0.71, 28.94], [-3.91, 2.28, 28.33], [-4.51, 0.18, 27.57], [-3.91, 2.28, 26.04], [-4.52, 0.19, 25.28], [-2.4, 0.71, 24.52], [-4.52, 0.16, 22.98], [-2.4, 0.69, 22.22], [-3.92, 2.25, 21.47], [-2.4, 0.68, 19.96], [-3.92, 2.25, 19.15], [-4.52, 0.16, 18.6], [-10.56, 6.47, 28.94], [-0.29, 1.23, 28.33], [-0.89, 12.74, 27.57], [-0.28, 1.24, 26.04], [-0.89, 12.75, 25.28], [-10.56, 6.47, 24.52], [-0.89, 12.73, 22.98], [-10.57, 6.45, 22.22], [-0.29, 1.21, 21.46], [-10.57, 6.44, 19.96], [-0.29, 1.21, 19.14], [-0.92, 12.71, 18.6], [-6.93, 5.42, 28.94], [-8.44, 6.99, 28.33], [-9.05, 4.89, 27.57], [-8.44, 6.99, 26.04], [-9.05, 4.9, 25.28], [-6.93, 5.42, 24.52], [-9.05, 4.88, 22.98], [-6.94, 5.4, 22.22], [-8.45, 6.97, 21.46], [-6.94, 5.4, 19.96], [-8.46, 6.96, 19.14], [-9.08, 4.87, 18.6], [-3.31, 4.37, 28.94], [-4.82, 5.94, 28.33], [-5.42, 3.85, 27.57], [-4.82, 5.95, 26.04], [-5.42, 3.85, 25.28], [-3.31, 4.38, 24.52], [-5.43, 3.83, 22.98], [-3.31, 4.35, 22.22], [-4.83, 5.92, 21.46], [-3.31, 4.34, 19.96], [-4.83, 5.91, 19.14], [-5.43, 3.81, 18.6], [-1.49, 10.65, 28.94], [-3.0, -1.39, 28.33], [-3.61, 10.13, 27.57], [-3.0, -1.38, 26.04], [-3.61, 10.13, 25.28], [-1.49, 10.66, 24.52], [-3.62, 10.11, 22.98], [-1.5, 10.63, 22.23], [-3.01, -1.41, 21.47], [-1.5, 10.61, 19.97], [-3.02, -1.42, 19.16], [-3.61, 10.08, 18.6], [-9.65, 2.8, 28.94], [-11.16, 4.37, 28.33], [-11.77, 2.28, 27.57], [-11.16, 4.38, 26.04], [-11.77, 2.28, 25.28], [-9.65, 2.81, 24.52], [-11.77, 2.26, 22.98], [-9.66, 2.78, 22.23], [-11.17, 4.35, 21.47], [-9.66, 2.78, 19.97], [-11.18, 4.34, 19.16], [-11.77, 2.25, 18.59], [-0.59, 6.99, 28.94], [-2.1, 8.56, 28.33], [-2.7, 6.46, 27.57], [-2.1, 8.56, 26.04], [-2.7, 6.47, 25.28], [-0.59, 6.99, 24.52], [-2.71, 6.44, 22.98], [-0.59, 6.96, 22.23], [-2.11, 8.53, 21.47], [-0.58, 6.96, 19.97], [-2.1, 8.52, 19.16], [-2.7, 6.42, 18.6]], "largest_force_eV_per_A": 0.034}, "notes_on_the_results": {"warnings": ["The joined cell has rearranged, moving an atom of Ca in Ca by 3.2 Å, and another search could end elsewhere."]}, "run_times": ["structure search with the learned potential PET-MAD and D3 (204 atoms): 451 s on 16 vCPUs (AMD EPYC).", "r²SCAN+rVV10 relaxation of a slab in our DFT code, 2 runs (156 to 204 atoms): 523 to 2,442 s each on 16 vCPUs (Intel Xeon).", "r²SCAN+rVV10 single point of a slab in our DFT code (204 atoms): 683 s on 60 vCPUs (AMD EPYC).", "r²SCAN+rVV10 relaxation of a slab in our DFT code (48 atoms): 174 s on 16 vCPUs (Intel Xeon).", "r²SCAN+rVV10 single point of a slab in our DFT code (48 atoms): 405 s on 16 vCPUs (Intel Xeon).", "r²SCAN+rVV10 single point of a slab in our DFT code (156 atoms): 499 s on 16 vCPUs (Intel Xeon)."]}